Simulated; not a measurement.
{"formula": "RbLiNpBr5", "space_group": "C2/c", "property": "Bader charges", "method": {"name": "r²SCAN+U (U = 1 eV on Np), with Bader's analysis of the density", "program": "our DFT code", "known_error": "In our tests on over 100 crystals, our DFT code's and VASP's mean charges of an element differed by 0.01 e in the median, and by about 0.3 e at most, in perchlorates, where our DFT code's match a calculation with all the electrons."}, "notes": ["Sites are numbered by element in the order of the structure's list, and are given only where an element's atoms differ by 0.05 e or more.", "A Bader charge is not an oxidation state: in a salt it's usually smaller, and in an alloy it also counts how the atoms share the space.", "Our own script averages the atoms' charges, and gives any maximum of the density on a bond between two like atoms of a non-metal or metalloid to those atoms.", "The values leave out spin–orbit coupling.", "The remaining notes are on the crystal's structure and ground state.", "The ground state's moments on neptunium are the spins alone, without the orbital moments that spin–orbit coupling brings. The real moments on neptunium, and their order, may be quite different, or they may vanish.", "With spin–orbit coupling a gap in r²SCAN+U is usually too narrow, so it needn't be nearer the real one than the gap without.", "r²SCAN+U can choose the wrong magnetic order, or give one to a crystal that really has none."], "values": {"mean_charges_e": {"Rb": 0.88, "Li": 0.9, "Np": 2.01, "Br": -0.76}, "charges_of_unlike_sites_e": {"Br1": -0.7, "Br2": -0.77, "Br3": -0.77}, "mean_basin_volumes_Å3": {"Rb": 31.0, "Li": 4.0, "Np": 22.2, "Br": 45.3}}, "structure": {"cell": {"a": 9.379, "b": 12.943, "c": 10.592, "beta": 111.87}, "sites": [["Rb", "4e", 0, 0.3582, 0.25], ["Li", "4e", 0, 0.6909, 0.25], ["Np", "4a", 0, 0, 0], ["Br", "4e", 0, 0.0935, 0.25], ["Br", "8f", 0.1163, 0.2006, 0.6151], ["Br", "8f", 0.1875, 0.4269, 0.9341]], "relaxed_in": "r²SCAN+U (U = 1 eV on Np)", "starting_structure": "a calculated one from the Alexandria database"}, "ground_state": {"method": "r²SCAN+U", "program": "our DFT code", "energy_above_hull_meV_per_atom": 42, "magnetic_order": "antiferromagnetic"}, "notes_on_the_results": {"notes": ["The basins leave out 5% of the cell, where the density is under 0.001 electrons per bohr³."]}, "run_times": {"this_property": ["Our DFT code, r²SCAN+U single point with Bader charges (16 atoms, 63 k-points, spin-polarised): 60 s on 16 vCPUs (Intel Xeon)."]}}